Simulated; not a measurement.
{"step": "SiI4* → SiI3* + I*", "face": "HfSi(210)", "about": "Part of a network of reactions for the thermal atomic layer deposition of HfSi on itself. The slab was cut from the crystal at rev-vdW-DF2's lattice (a = 6.878, b = 3.778, c = 5.234 Å), and is 6.0 Å thick, with its lowest 42% of atoms held and Si outermost. In rev-vdW-DF2 it had the lowest surface energy of 39 endings of 9 low-index faces that aren't polar, each in its smallest cell, at chemical potentials midway between those of the film's equilibria with its two neighbouring solids. In rev-vdW-DF2's tests of this slab with Cl, CO and an adatom, a finer k-mesh than the energies' moved an energy of adsorption by up to 0.004 eV (0.2%), a wider cell (where the site was the same) by 0.009 eV (0.5%), and more held layers by 0.07 eV (4.1%), where the percentages are of those energies' mean size.", "method": "Plane-wave PAW DFT in our DFT code. rev-vdW-DF2 made the structures and vibrations, from starts that learned potentials proposed, and r²SCAN+rVV10, optB88-vdW and RPBE are single points on those structures. optB88-vdW is close kin to rev-vdW-DF2, so their agreement shows little, and RPBE has no dispersion, so it binds large fragments too weakly. A star marks what is adsorbed. Each fragment is alone in its cell on a clean face, where a film that grows is crowded and rough. Energies are electronic, with no zero-point energy unless they say so. The slab is Hf24Si24, with its lowest 20 atoms held, in a cell of 1.07 nm² by 22.5 Å, with a dipole correction. Its k-mesh is 2×2 shifted for structures and 3×3 for energies, which are extrapolated from a Gaussian smearing of 0.2 eV. Each energy had a search for lower electronic states. rev-vdW-DF2's also tested for a magnet, and the other methods have spin only where it found one. Wavenumbers are with the slab held still, so by the reduced mass the stretch of a bond to one of its atoms is too low, by up to about half where that atom is much the lighter. Reactants and products are each at their lowest found, and apart, from runs that aren't among those timed here. For a metal complex that any cycle doses, a whole silane, H2, O2, O3 and N2O, that is only among the forms in which it lands from the gas. Free molecules and solids were relaxed in rev-vdW-DF2 too, in cells and meshes of their own, and each method has one cutoff for them and the slab. Atoms count as bonded within 1.22 times the sum of their covalent radii plus 0.1 Å, and hollows of different stacking aren't told apart.", "search": "The learned potential PET-MAD began 18 scans and 40 guesses with the bonds half made, and refined the lowest, which it also tried at 24 other places. Another learned potential climbed from 32 copies of the lowest tops. DFT tried 2 of the lowest paths, and a lower one may exist. Moves between sites and conformers are taken to be faster than the step. One calculator jumped between all these structures, which is the likely cause of any warning on its trajectory's energy.", "known_errors": ["Against 15 barriers of small molecules on Ru, Rh, Ir and NiAl, derived from measurements (three are those of functionals that match molecular beams, one of them RPBE), the mean absolute error was 0.41 eV (46% of the mean size) in rev-vdW-DF2, 0.50 (55%) in r²SCAN+rVV10, 0.35 (39%) in optB88-vdW and 0.16 (18%) in RPBE. On average rev-vdW-DF2 put the 7 from the gas 0.56 eV (77%) too low, the 5 splittings on the surface 0.29 eV (31%) too low and the 3 recombinations 0.28 eV (22%) too high. In rev-vdW-DF2, 29 differences between them of over 0.2 eV (0.87 on average) were 58% off, and 86% had the right sign. So rev-vdW-DF2 missed our pass mark (0.2 eV and 25%, with differences under 50% off and 85% right in sign). RPBE met it. Trends between faces are barely tested. No measured case had a halogen, a precursor or a large ligand, or was on Mo or a silicide.", "A random 162 steps were searched again on PET-MAD alone, about three times as hard and from another seed. In rev-vdW-DF2 its top was over 0.1 eV lower (about 14% of a typical barrier) in 24, and that much higher in 11. Only 10 of the lower ones were converged saddles that lead to the products, and those were at most 0.5 eV lower.", "As a test of the program alone, VASP made r²SCAN+rVV10 single points on the same structures for 1099 steps of smaller fragments without spin. Its barriers differed from our DFT code's by a mean 0.004 eV (0.6% of their mean size), and by at most 0.03."], "outcome": "The top is a saddle that was converged on DFT's forces, with a negative curvature along its mode. DFT relaxations from its two sides gave the structures before and after it. Those could stop at 0.05 eV/Å, so either may be a shelf and no true minimum.", "reaction_energy_eV": {"rev-vdW-DF2": -0.38, "r²SCAN+rVV10": -0.48, "optB88-vdW": -0.53, "RPBE": -0.89, "range": "0.51 eV, 89% of their mean size (0.15 eV without RPBE)", "signs": "agree"}, "in_rev-vdW-DF2": {"apart": {"SiI4*": "I to 2 Hf (×3); Si to 1 Si; I to 1 Hf", "I*": "I to 1 Hf", "SiI3*": "I to 1 Hf (×3); Si to 1 Si"}, "along_the_path": {"before": {"eV_against_the_top_on_the_structures_mesh": -0.05, "parting_Si2–I5_Å": 3.01, "bonded": "I to 1 Hf (×2); Si to 1 Si; I to 2 Hf (×2)"}, "top": {"eV_against_the_top_on_the_structures_mesh": 0.0, "parting_Si2–I5_Å": 3.22, "bonded": "I to 1 Hf (×2); Si to 1 Si; I to 2 Hf (×2)"}, "after": {"eV_against_the_top_on_the_structures_mesh": -0.02, "parting_Si2–I5_Å": 3.61, "bonded": "I to 1 Hf (×2); Si to 1 Si; I to 2 Hf (×2)"}}, "at_the_top": {"bonds_to_the_slab_Å": {"I1–Hf(s)": [2.9], "Si2–Si(s)": [2.44], "I3–Hf(s)": [3.03, 3.21], "I4–Hf(s)": [2.9], "I5–Hf(s)": [3.03, 3.43]}, "own_bonds_Å": {"I1–Si2": 2.76, "Si2–I3": 3.04, "Si2–I4": 3.02}, "bader_charge_e": -1.35, "bader_charges_e": {"I1": -0.44, "Si2": 0.51, "I3": -0.46, "I4": -0.47, "I5": -0.49}, "work_function_eV": {"clean": 4.4, "with_it": 4.71}, "d_band_centre_of_the_bonded_atoms_when_clean_eV": 1.4, "largest_move_of_a_slab_atom_Å": 0.23, "wavenumbers_cm-1": "12i 26 37 41 47 57 59 77 83 86 98 101 129 178 246", "structure_Å": "I1 0.00 0.00 2.60; Si2 -0.98 -2.56 2.26; I3 -3.87 -1.62 2.06; I4 1.77 -3.79 2.45; I5 -1.96 -5.61 1.94; Hf(s) 0.01 -0.02 -0.30; Si(s) -1.54 -2.28 -0.10; Hf(s) -3.34 -0.26 -0.81; Hf(s) -3.97 -3.53 -0.30; Hf(s) 2.35 -4.67 -0.25; Hf(s) -0.95 -4.95 -0.84; Hf(s) -1.59 -8.13 -0.36"}}, "notes": ["In rev-vdW-DF2, r²SCAN+rVV10, optB88-vdW, RPBE the top lies below the reactants or the products, so the barrier is at least the rise to the higher of those."], "doubts": ["Some of these results are doubtful; see the notes after them."], "notes_on_the_results": {"doubts": ["SiI4* has a pose 0.25 eV lower in rev-vdW-DF2 that counts as broken, though its Si–I distance is only 3.21 Å, so its energy depends on where a bond is taken to end.", "On PET-MAD the molecule broke as it landed in 84 of 112 tries, so it probably also has a faster way to split than this one."]}, "run_times": ["a search for a fragment's poses with the learned potential PET-MAD (53 atoms): 702 s on 16 vCPUs (AMD EPYC).", "a search for a step's saddles with the learned potential PET-MAD (53 atoms): 417 s on 16 vCPUs (AMD EPYC).", "rev-vdW-DF2 search for a saddle and its ends in our DFT code, with the learned potential PET-MAD choosing the steps (53 atoms): 260 s on 16 vCPUs (AMD EPYC).", "rev-vdW-DF2 relaxation of a slab in our DFT code (48 atoms): 69 s on 16 vCPUs (Intel Xeon).", "rev-vdW-DF2 single point on a slab in our DFT code, with a search for lower electronic states, 3 runs (48 to 53 atoms): 25 to 381 s each on 16 vCPUs (Intel Xeon).", "r²SCAN+rVV10 single point on a slab in our DFT code, with a search for lower electronic states, 2 runs (48 to 53 atoms): 90 to 125 s each on 16 vCPUs (AMD EPYC).", "optB88-vdW single point on a slab in our DFT code, with a search for lower electronic states, 2 runs (48 to 53 atoms): 50 to 105 s each on 16 vCPUs (AMD EPYC, Intel Xeon).", "RPBE single point on a slab in our DFT code, with a search for lower electronic states, 2 runs (48 to 53 atoms): 24 to 40 s each on 16 vCPUs (AMD EPYC).", "searches for saddles and their ends with a learned potential, and not DFT (53 atoms): 17 s on one shared H100.", "rev-vdW-DF2 force constants of an adsorbate by finite differences in our DFT code (53 atoms): 253 s on 16 vCPUs (AMD EPYC)."]}